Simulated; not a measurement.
{"formula": "NaLa2RhO6", "space_group": "P2_1/c", "property": "relaxed structure and formation energy", "method": {"name": "r²SCAN", "program": "dft", "known_error": "On oxides and halides in our tests, it missed measured formation enthalpies by 0.07 eV per atom and volumes by 1% on average. Its competing phases and elements may have used any of our builds. Put on one zero, their energies agreed within 0.13 meV per atom in nine of ten, but about one magnetic run in fifty ended in another state."}, "notes": ["A learned potential took the relaxation's first steps, and DFT finished it. No distortion of lower symmetry was looked for, except any that an order of spins or orbitals brings, so the crystal may be unstable against one.", "The hull is built from a list of measured and predicted phases of these elements, in the same method. Most of those were relaxed by a learned potential and then loosely by DFT, which in a few left the potential's cell as it was.", "In our tests the cohesive energies of 22 transition metals missed by 0.4 eV per atom on average, and a compound carries its elements' errors in proportion.", "A label such as O1 counts that element's sites, in the structure's order.", "The formation energy is relative to bcc Na, double hcp La, fcc Rh and O₂ molecules.", "Our list of phases has no other structure of this formula, so none was compared.", "The calculation leaves out spin–orbit coupling, which is strong on Rh, and can change or remove the moments, and with them the order and any gap.", "r²SCAN can choose the wrong magnetic order, or give one to a crystal that really has none."], "caution": "Some of these results are doubtful; see the notes after them.", "structure": {"cell": {"a": 5.572, "b": 5.905, "c": 9.698, "beta": 123.93}, "sites": [["Na", "2a", 0, 0, 0], ["La", "4e", 0.2302, 0.0666, 0.7447], ["Rh", "2d", 0.5, 0, 0.5], ["O", "4e", 0.1573, 0.1758, 0.4504], ["O", "4e", 0.2803, 0.7243, 0.445], ["O", "4e", 0.3661, 0.038, 0.2646]], "relaxed_in": "r²SCAN", "before_relaxation": {"source": "a calculated one from the Alexandria database", "space_group": "P2_1/c", "cell": {"a": 5.616, "b": 6.025, "c": 9.791, "beta": 124.44}, "sites": [["Na", "2a", 0, 0, 0], ["La", "4e", 0.2291, 0.0704, 0.7468], ["Rh", "2d", 0.5, 0, 0.5], ["O", "4e", 0.1562, 0.1734, 0.4491], ["O", "4e", 0.2701, 0.7192, 0.435], ["O", "4e", 0.3811, 0.0471, 0.2677]]}}, "values": {"formation_energy_eV_per_atom": -2.465, "energy_above_hull_meV_per_atom": 0, "cohesive_energy_eV_per_atom": 5.61, "band_gap_eV": 0.05, "gap_is_direct": false, "least_direct_gap_eV": 0.13, "density_g_per_cm3": 6.27, "volume_Å3_per_atom": 13.24, "magnetic_order": "ferromagnetic", "kind_of_order_is_decided_in_this_method": false, "net_moment_μB_per_formula_unit": 2.0, "dimensions_of_bonding": 3, "is_polar": false, "nearest_neighbours_Å": {"Rh–O": 1.92, "Na–O": 2.23, "La–O": 2.38}, "neighbours": {"Na": "6 O (2 at 2.23, 2 at 2.27 and 2 at 2.33 Å) [NaO₆ octahedron, angles 87 to 93°]", "La": "8 O at 2.38 to 2.86 Å [1 more O at 3.33 Å]", "Rh": "6 O (2 at 1.92 and 4 at 1.98 Å) [RhO₆ octahedron]", "O1": "1 Rh at 1.98 Å, 1 Na at 2.27 Å and 3 La (1 at 2.39, 1 at 2.71 and 1 at 2.73 Å)", "O2": "1 Rh at 1.92 Å, 1 Na at 2.33 Å and 3 La (1 at 2.49, 1 at 2.68 and 1 at 2.86 Å)", "O3": "1 Rh at 1.98 Å, 1 Na at 2.23 Å and 2 La at 2.38 and 2.43 Å"}, "shortest_distances_of_other_pairs_Å": {"Na–La": 3.23, "La–Rh": 3.28, "La–La": 3.95}, "lowest_mixture_of_other_formulas": [{"formula": "La5Rh2O12", "space_group": "C2/m", "share_of_atoms": 0.633, "formation_energy_eV_per_atom": -2.791, "structure_is_from": "Alexandria"}, {"formula": "Na3RhO4", "space_group": "C2/m", "share_of_atoms": 0.267, "formation_energy_eV_per_atom": -1.4, "structure_is_from": "our own calculations"}, {"formula": "La2O2(O2)", "space_group": "C2/m", "share_of_atoms": 0.1, "formation_energy_eV_per_atom": -3.141, "structure_is_by_analogy": true}], "energy_above_that_mixture_meV_per_atom": -9}, "notes_on_the_results": {"notes": ["Through its 6 O, Na shares faces with 2 La, edges with 4 La, and corners with 2 La and 6 Rh. Through its 8 O, La shares faces with 1 Na and 1 Rh, edges with 2 Na, 4 La and 2 Rh, and corners with 1 Na, 6 La and 1 Rh. Through its 6 O, Rh shares faces with 2 La, edges with 4 La, and corners with 6 Na and 2 La.", "The relaxed crystal is itself among the listed phases, one from our own calculations.", "The magnetic order is undecided, since the lowest states are too close to rank with confidence.", "The gap depends on the order: in r²SCAN and on the same k-points, another state, with opposed spins and no net moment, has a gap of 0.31 eV.", "The band gap is indirect, from a point near k = (0.36, 0, −0.15) to Γ. Both edges of the gap belong to the minority spin. The least direct gap within one spin lies at a point near k = (0.12, 0, 0.02). Here k is in the reciprocal axes of the conventional cell.", "Without a U, the gap in r²SCAN of a compound with moments on an open d shell can be several times too narrow."]}, "run_times": {"relaxation_and_ground_state": ["The learned potential PET-MAD, first guess at the structure, which DFT may not use (20 atoms): 13 s on 4 vCPUs (AMD EPYC).", "r²SCAN single point, 2 runs (20 atoms): 14 s (72 k-points, light settings) and 20 s (36 k-points, spin-polarised) on 4 vCPUs (AMD EPYC).", "r²SCAN single point, 17 runs (spin-polarised): from 8 s (20 atoms, 72 k-points, light settings) to 95 s (40 atoms, 180 k-points) on 16 vCPUs (AMD EPYC), summing to 7.5 min.", "r²SCAN relaxation, 3 runs (spin-polarised): from 33 s (20 atoms, 150 k-points, 8 steps) to 2.7 min (40 atoms, 180 k-points, 5 steps) on 16 vCPUs (AMD EPYC), summing to 3.8 min.", "r²SCAN single point with band energies, 3 runs (20 atoms, 360 k-points, spin-polarised): from 33 s (bands at 34 k-points) to 68 s (bands at 227 k-points) on 16 vCPUs (AMD EPYC), summing to 2.3 min.", "Together these used 3.7 vCPU-hours."]}}